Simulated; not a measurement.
{"material": "β-AlIn₀.₂₅Ga₀.₇₅O₃/β-AlGaO₃ on β-AlIn₀.₂₅Ga₀.₇₅O₃(010)", "family": "junctions of β-Ga₂O₃'s alloys", "design": {"substrate": "beta-AlIn0.25Ga0.75O3", "face": "010", "first": "beta-AlIn0.25Ga0.75O3", "second": "beta-AlGaO3"}, "junction": "β-AlIn₀.₂₅Ga₀.₇₅O₃/β-AlGaO₃ on β-AlIn₀.₂₅Ga₀.₇₅O₃(010)", "structure": "β-gallia", "substrate": "β-AlIn₀.₂₅Ga₀.₇₅O₃", "face": "(010)", "method": {"program": "dft", "version": "0.2.0 for most permittivities and relaxations of superlattices", "settings": "PAW at 520 eV. Each layer is relaxed in r²SCAN as a strained bulk crystal. Its band edges are those of a dielectric-dependent hybrid, which is PBE0 with its share of exact exchange set once to the inverse of the layer's electronic permittivity in r²SCAN. r²SCAN adds the shifts from a finer k-mesh and from spin–orbit coupling. The potentials at the atoms of an r²SCAN superlattice line up the two layers, whose middles are held while the interfaces relax, and the barriers are the mean of its two interfaces'."}, "check_against_measurements": {"summary": "The barrier for electrons was compared with 10 measured junctions of β-(Al,Ga)₂O₃ on β-Ga₂O₃ (Bhuiyan et al., 2020, 2021 and 2023; Wakabayashi et al., 2018), each a valence offset from photoemission plus measured gaps, with up to 52% Al, which was rounded to eighths. Its mean error was 0.07 eV in a value and 0.12 eV in a change between two junctions, but nine of the ten come from one laboratory and are uncertain by 0.15 to 0.2 eV, and four are on (100), which isn't offered here since its calculated value depends by up to 0.2 eV on where the alloy's cell is cut. The barrier for holes, on which the type of alignment rests, failed its check, and the face's effect, alloys with In or more Al, other substrates and the gaps are unchecked.", "properties": {"barrier for electrons": {"bar": "met", "least_change_taken_as_resolved": "0.2 eV"}}, "failed": {"barrier for holes": "an error in a change of 0.133 eV, against a bar of 0.06 and 0.125 for predicting no change"}}, "warnings": "An alloy is one small ordered cell, the interfaces are undoped, and the atoms don't vibrate. Whether a layer could be grown, or would relax its strain, separate or take another structure, is untested.", "definitions": "The barrier for electrons is the second layer's conduction edge less the first's, and that for holes is the first's valence edge less the second's. Of the four methods, the last is the result, and the only one that the check against measurements speaks of. The substrate only sets the lattice in the plane. Strain is positive under tension, against a lattice that in an alloy is interpolated linearly between calculated ones.", "barriers_from_the_first_layer_into_the_second_eV": {"r²SCAN": {"electrons": 0.434, "holes": -0.116}, "HSE06": {"electrons": 0.457, "holes": -0.1}, "dielectric-dependent hybrid": {"electrons": 0.48, "holes": -0.066}, "that hybrid with spin–orbit coupling": {"electrons": 0.48, "holes": -0.066}}, "calculated_alignment": "between straddling and staggered, as one barrier is under 0.1 eV", "layers": [{"material": "β-AlIn₀.₂₅Ga₀.₇₅O₃", "is_an_ordered_model_of_an_alloy": true, "strains_along_the_cell_vectors_in_the_plane_percent": [0.0, 0.0], "principal_strains_in_the_plane_percent": [0.0, 0.0], "strain_along_the_growth_percent": -0.3, "mean_bonds_A": {"In–O": 2.127, "Al–O": 1.948, "Ga–O in tetrahedra": 1.837, "Al–O in tetrahedra": 1.793}, "electronic_permittivity_r2scan": 3.39, "share_of_exact_exchange": 0.295, "orbitals_of_the_edges_r2scan": {"valence": {"O 2p": 0.98, "Al 3p": 0.007}, "conduction": {"O 2s": 0.287, "O 2p": 0.093, "In 5s": 0.165, "Al 3s": 0.136, "Al 3p": 0.008, "Ga 4s": 0.297, "Ga 4p": 0.012}}, "gap_eV": {"r²SCAN": 3.497, "HSE06": 4.606, "dielectric-dependent hybrid": 5.796, "that hybrid with spin–orbit coupling": 5.796}, "structure_before_relaxing_A": {"symbols": ["O", "O", "O", "O", "O", "O", "O", "O", "O", "O", "O", "O", "In", "Al", "Al", "Al", "Ga", "Al", "Ga", "Ga"], "cell": [[5.767, 0.0, 0.0], [-2.839253, 11.878384, 0.0], [0.0, 0.0, 3.021]], "positions": [[0.165893, 1.959933, 0.0], [2.75563, 2.05496, 0.0], [0.07385, 5.891679, 0.0], [2.853898, 5.986706, 0.0], [0.172117, 9.823424, 0.0], [2.761854, 9.918451, 0.0], [4.273524, 0.047514, 1.5105], [1.591743, 3.884232, 1.5105], [4.18148, 3.979259, 1.5105], [-1.253733, 7.899126, 1.5105], [1.336004, 7.994153, 1.5105], [-1.345777, 11.830871, 1.5105], [2.990816, 4.038651, 0.0], [-0.063069, 7.839734, 0.0], [1.356558, 1.900541, 1.5105], [1.57119, 9.977843, 1.5105], [4.329232, 1.069055, 0.0], [-1.401485, 10.80933, 0.0], [0.018141, 4.870138, 1.5105], [2.909606, 7.008247, 1.5105]]}, "structure_after_relaxing_A": {"symbols": ["O", "O", "O", "O", "O", "O", "O", "O", "O", "O", "O", "O", "In", "Al", "Al", "Al", "Ga", "Al", "Ga", "Ga"], "cell": [[5.767, 0.0, 0.0], [-2.839253, 11.878384, 0.0], [0.0, 0.0, 3.011911]], "positions": [[0.17774, 1.760923, 0.0], [2.657158, 1.869027, 0.0], [0.135324, 6.05225, 0.0], [2.897963, 6.174111, 0.0], [0.14248, 9.848016, 0.0], [2.740309, 9.961091, 0.0], [4.241744, -0.058562, 1.505956], [1.449574, 3.752887, 1.505956], [4.366775, 3.938039, 1.505956], [-1.149983, 7.970535, 1.505956], [1.329035, 8.120868, 1.505956], [-1.397208, 11.716723, 1.505956], [2.956943, 4.051447, 0.0], [-0.007329, 7.940137, 0.0], [1.304517, 1.725999, 1.505956], [1.546488, 10.00626, 1.505956], [4.294578, 0.975095, 0.0], [-1.430703, 10.770304, 0.0], [0.063446, 4.992491, 1.505956], [2.958625, 7.216202, 1.505956]]}}, {"material": "β-AlGaO₃", "is_an_ordered_model_of_an_alloy": true, "strains_along_the_cell_vectors_in_the_plane_percent": [0.93, 1.51], "principal_strains_in_the_plane_percent": [0.79, 1.86], "strain_along_the_growth_percent": -1.43, "mean_bonds_A": {"Al–O": 1.938, "Ga–O in tetrahedra": 1.85}, "electronic_permittivity_r2scan": 3.36, "share_of_exact_exchange": 0.298, "orbitals_of_the_edges_r2scan": {"valence": {"O 2p": 0.98, "Ga 4p": 0.008}, "conduction": {"O 2s": 0.303, "O 2p": 0.06, "Al 3s": 0.198, "Ga 4s": 0.424, "Ga 4p": 0.014}}, "gap_eV": {"r²SCAN": 3.815, "HSE06": 4.963, "dielectric-dependent hybrid": 6.209, "that hybrid with spin–orbit coupling": 6.21}, "structure_before_relaxing_A": {"symbols": ["O", "O", "O", "O", "O", "O", "O", "O", "O", "O", "O", "O", "Al", "Al", "Al", "Al", "Ga", "Ga", "Ga", "Ga"], "cell": [[5.767, 0.0, 0.0], [-2.839253, 11.878384, 0.0], [0.0, 0.0, 2.950616]], "positions": [[0.165893, 1.959933, 0.0], [2.75563, 2.05496, 0.0], [0.07385, 5.891679, 0.0], [2.853898, 5.986706, 0.0], [0.172117, 9.823424, 0.0], [2.761854, 9.918451, 0.0], [4.273524, 0.047514, 1.475308], [1.591743, 3.884232, 1.475308], [4.18148, 3.979259, 1.475308], [-1.253733, 7.899126, 1.475308], [1.336004, 7.994153, 1.475308], [-1.345777, 11.830871, 1.475308], [2.990816, 4.038651, 0.0], [-0.063069, 7.839734, 0.0], [1.356558, 1.900541, 1.475308], [1.57119, 9.977843, 1.475308], [4.329232, 1.069055, 0.0], [-1.401485, 10.80933, 0.0], [0.018141, 4.870138, 1.475308], [2.909606, 7.008247, 1.475308]]}, "structure_after_relaxing_A": {"symbols": ["O", "O", "O", "O", "O", "O", "O", "O", "O", "O", "O", "O", "Al", "Al", "Al", "Al", "Ga", "Ga", "Ga", "Ga"], "cell": [[5.767, 0.0, 0.0], [-2.839253, 11.878384, 0.0], [0.0, 0.0, 2.931592]], "positions": [[0.208121, 1.938295, 0.0], [2.749397, 2.08706, 0.0], [0.076101, 5.960188, 0.0], [2.851647, 5.918196, 0.0], [0.17835, 9.791324, -0.0], [2.719626, 9.94009, -0.0], [4.271273, -0.020996, 1.465796], [1.597977, 3.852132, 1.465796], [4.139253, 4.000897, 1.465796], [-1.211505, 7.877487, 1.465796], [1.329771, 8.026252, 1.465796], [-1.343526, 11.89938, 1.465796], [2.95812, 4.040903, 0.0], [-0.030372, 7.837481, 0.0], [1.389254, 1.898289, 1.465796], [1.538493, 9.980096, 1.465796], [4.343791, 1.079008, 0.0], [-1.416044, 10.799376, 0.0], [0.003582, 4.860184, 1.465796], [2.924165, 7.0182, 1.465796]]}}], "superlattice": {"thicknesses_A": {"β-AlGaO₃": 10.3, "β-AlIn₀.₂₅Ga₀.₇₅O₃": 10.5}, "atoms_held": [2, 5, 9, 12, 16, 19, 22, 25, 29, 32, 36, 39, 44, 47, 50, 53, 58, 61, 64, 67, 71, 74, 78, 81, 85, 88, 93, 96, 100, 103, 107, 110, 113, 116, 121, 124, 127, 130, 135, 138], "structure_before_relaxing_A": {"symbols": ["O", "O", "O", "O", "O", "O", "O", "O", "O", "O", "O", "O", "O", "O", "O", "O", "O", "O", "O", "O", "O", "O", "O", "O", "O", "O", "O", "O", "O", "O", "O", "O", "O", "O", "O", "O", "O", "O", "O", "O", "O", "O", "Al", "Al", "Al", "Al", "Al", "Al", "Al", "Al", "Al", "Al", "Al", "Al", "Al", "Al", "Ga", "Ga", "Ga", "Ga", "Ga", "Ga", "Ga", "Ga", "Ga", "Ga", "Ga", "Ga", "Ga", "Ga", "O", "O", "O", "O", "O", "O", "O", "O", "O", "O", "O", "O", "O", "O", "O", "O", "O", "O", "O", "O", "O", "O", "O", "O", "O", "O", "O", "O", "O", "O", "O", "O", "O", "O", "O", "O", "O", "O", "O", "O", "O", "O", "In", "In", "In", "Al", "Al", "Al", "Al", "Al", "Al", "Al", "Al", "Al", "Al", "Al", "Ga", "Ga", "Ga", "Al", "Al", "Al", "Al", "Ga", "Ga", "Ga", "Ga", "Ga", "Ga", "Ga"], "cell": [[5.767, 0.0, 0.0], [-2.839253, 11.878384, 0.0], [0.0, 0.0, 20.80226]], "positions": [[0.208121, 1.938295, 0.0], [0.208121, 1.938295, 2.931592], [0.208121, 1.938295, 5.863184], [0.208121, 1.938295, 8.794776], [2.749397, 2.08706, 2.931592], [2.749397, 2.08706, 5.863184], [2.749397, 2.08706, 8.794776], [0.076101, 5.960188, 0.0], [0.076101, 5.960188, 2.931592], [0.076101, 5.960188, 5.863184], [0.076101, 5.960188, 8.794776], [2.851647, 5.918196, 2.931592], [2.851647, 5.918196, 5.863184], [2.851647, 5.918196, 8.794776], [0.17835, 9.791324, 0.0], [0.17835, 9.791324, 2.931592], [0.17835, 9.791324, 5.863184], [0.17835, 9.791324, 8.794776], [2.719626, 9.94009, 2.931592], [2.719626, 9.94009, 5.863184], [2.719626, 9.94009, 8.794776], [1.43202, 11.857388, 1.465796], [1.43202, 11.857388, 4.397388], [1.43202, 11.857388, 7.32898], [1.597977, 3.852132, 1.465796], [1.597977, 3.852132, 4.397388], [1.597977, 3.852132, 7.32898], [1.597977, 3.852132, 10.260572], [4.139253, 4.000897, 1.465796], [4.139253, 4.000897, 4.397388], [4.139253, 4.000897, 7.32898], [-1.211505, 7.877487, 1.465796], [-1.211505, 7.877487, 4.397388], [-1.211505, 7.877487, 7.32898], [-1.211505, 7.877487, 10.260572], [1.329771, 8.026252, 1.465796], [1.329771, 8.026252, 4.397388], [1.329771, 8.026252, 7.32898], [1.495727, 0.020996, 1.465796], [1.495727, 0.020996, 4.397388], [1.495727, 0.020996, 7.32898], [1.495727, 0.020996, 10.260572], [2.95812, 4.040903, 0.0], [2.95812, 4.040903, 2.931592], [2.95812, 4.040903, 5.863184], [2.95812, 4.040903, 8.794776], [-0.030372, 7.837481, 2.931592], [-0.030372, 7.837481, 5.863184], [-0.030372, 7.837481, 8.794776], [1.389254, 1.898289, 1.465796], [1.389254, 1.898289, 4.397388], [1.389254, 1.898289, 7.32898], [1.538493, 9.980096, 1.465796], [1.538493, 9.980096, 4.397388], [1.538493, 9.980096, 7.32898], [1.538493, 9.980096, 10.260572], [4.343791, 1.079008, 0.0], [4.343791, 1.079008, 2.931592], [4.343791, 1.079008, 5.863184], [4.343791, 1.079008, 8.794776], [-1.416044, 10.799376, 2.931592], [-1.416044, 10.799376, 5.863184], [-1.416044, 10.799376, 8.794776], [0.003582, 4.860184, 1.465796], [0.003582, 4.860184, 4.397388], [0.003582, 4.860184, 7.32898], [2.924165, 7.0182, 1.465796], [2.924165, 7.0182, 4.397388], [2.924165, 7.0182, 7.32898], [2.924165, 7.0182, 10.260572], [0.17774, 1.760923, 11.766527], [0.17774, 1.760923, 14.778438], [0.17774, 1.760923, 17.790349], [2.657158, 1.869027, 11.766527], [2.657158, 1.869027, 14.778438], [2.657158, 1.869027, 17.790349], [2.657158, 1.869027, -0.0], [0.135324, 6.05225, 11.766527], [0.135324, 6.05225, 14.778438], [0.135324, 6.05225, 17.790349], [2.897963, 6.174111, 11.766527], [2.897963, 6.174111, 14.778438], [2.897963, 6.174111, 17.790349], [2.897963, 6.174111, -0.0], [0.14248, 9.848016, 11.766527], [0.14248, 9.848016, 14.778438], [0.14248, 9.848016, 17.790349], [2.740309, 9.961091, 11.766527], [2.740309, 9.961091, 14.778438], [2.740309, 9.961091, 17.790349], [2.740309, 9.961091, -0.0], [1.402491, 11.819822, 10.260572], [1.402491, 11.819822, 13.272483], [1.402491, 11.819822, 16.284394], [1.402491, 11.819822, 19.296305], [1.449574, 3.752887, 13.272483], [1.449574, 3.752887, 16.284394], [1.449574, 3.752887, 19.296305], [4.366775, 3.938039, 10.260572], [4.366775, 3.938039, 13.272483], [4.366775, 3.938039, 16.284394], [4.366775, 3.938039, 19.296305], [-1.149983, 7.970535, 13.272483], [-1.149983, 7.970535, 16.284394], [-1.149983, 7.970535, 19.296305], [1.329035, 8.120868, 10.260572], [1.329035, 8.120868, 13.272483], [1.329035, 8.120868, 16.284394], [1.329035, 8.120868, 19.296305], [-1.397208, 11.716723, 13.272483], [-1.397208, 11.716723, 16.284394], [-1.397208, 11.716723, 19.296305], [2.956943, 4.051447, 11.766527], [2.956943, 4.051447, 14.778438], [2.956943, 4.051447, 17.790349], [-0.007329, 7.940137, 11.766527], [-0.007329, 7.940137, 14.778438], [-0.007329, 7.940137, 17.790349], [-0.007329, 7.940137, -0.0], [1.304517, 1.725999, 10.260572], [1.304517, 1.725999, 13.272483], [1.304517, 1.725999, 16.284394], [1.304517, 1.725999, 19.296305], [1.546488, 10.00626, 13.272483], [1.546488, 10.00626, 16.284394], [1.546488, 10.00626, 19.296305], [4.294578, 0.975095, 11.766527], [4.294578, 0.975095, 14.778438], [4.294578, 0.975095, 17.790349], [-1.430703, 10.770304, 11.766527], [-1.430703, 10.770304, 14.778438], [-1.430703, 10.770304, 17.790349], [-1.430703, 10.770304, -0.0], [0.063446, 4.992491, 10.260572], [0.063446, 4.992491, 13.272483], [0.063446, 4.992491, 16.284394], [0.063446, 4.992491, 19.296305], [2.958625, 7.216202, 13.272483], [2.958625, 7.216202, 16.284394], [2.958625, 7.216202, 19.296305]]}, "structure_after_relaxing_A": {"symbols": ["O", "O", "O", "O", "O", "O", "O", "O", "O", "O", "O", "O", "O", "O", "O", "O", "O", "O", "O", "O", "O", "O", "O", "O", "O", "O", "O", "O", "O", "O", "O", "O", "O", "O", "O", "O", "O", "O", "O", "O", "O", "O", "Al", "Al", "Al", "Al", "Al", "Al", "Al", "Al", "Al", "Al", "Al", "Al", "Al", "Al", "Ga", "Ga", "Ga", "Ga", "Ga", "Ga", "Ga", "Ga", "Ga", "Ga", "Ga", "Ga", "Ga", "Ga", "O", "O", "O", "O", "O", "O", "O", "O", "O", "O", "O", "O", "O", "O", "O", "O", "O", "O", "O", "O", "O", "O", "O", "O", "O", "O", "O", "O", "O", "O", "O", "O", "O", "O", "O", "O", "O", "O", "O", "O", "O", "O", "In", "In", "In", "Al", "Al", "Al", "Al", "Al", "Al", "Al", "Al", "Al", "Al", "Al", "Ga", "Ga", "Ga", "Al", "Al", "Al", "Al", "Ga", "Ga", "Ga", "Ga", "Ga", "Ga", "Ga"], "cell": [[5.767, 0.0, 0.0], [-2.839253, 11.878384, 0.0], [0.0, 0.0, 20.80226]], "positions": [[0.210389, 1.85169, -0.029896], [0.218005, 1.908932, 2.912316], [0.208121, 1.938295, 5.863184], [0.21395, 1.854748, 8.803953], [2.745915, 2.0764, 2.918227], [2.749397, 2.08706, 5.863184], [2.740893, 2.05374, 8.79636], [0.092253, 6.013667, -0.002182], [0.074469, 5.964634, 2.927348], [0.076101, 5.960188, 5.863184], [0.09904, 6.009985, 8.77985], [2.841184, 5.924457, 2.921279], [2.851647, 5.918196, 5.863184], [2.85338, 5.940334, 8.82845], [0.130682, 9.825367, -0.012288], [0.176039, 9.791517, 2.930452], [0.17835, 9.791324, 5.863184], [0.178956, 9.798857, 8.79007], [2.716581, 9.950547, 2.922049], [2.719626, 9.94009, 5.863184], [2.711863, 9.929129, 8.812719], [1.419312, 11.854091, 1.457266], [1.43202, 11.857388, 4.397388], [1.432169, 11.8511, 7.323834], [1.586709, 3.845789, 1.458847], [1.597977, 3.852132, 4.397388], [1.593981, 3.849643, 7.323213], [1.53419, 3.803742, 10.143251], [4.131526, 4.014816, 1.487241], [4.139253, 4.000897, 4.397388], [4.13998, 4.009704, 7.298457], [-1.220479, 7.884774, 1.455961], [-1.211505, 7.877487, 4.397388], [-1.216471, 7.884323, 7.328376], [-1.186304, 7.9226, 10.272012], [1.33209, 8.049501, 1.439746], [1.329771, 8.026252, 4.397388], [1.332149, 8.032398, 7.329705], [1.490734, -0.041084, 1.379563], [1.495727, 0.020996, 4.397388], [1.498513, -0.00065, 7.34563], [1.463573, -0.073754, 10.356142], [2.94265, 4.029569, 0.041734], [2.951019, 4.03975, 2.938968], [2.95812, 4.040903, 5.863184], [2.949488, 4.02891, 8.736056], [-0.036858, 7.848472, 2.926745], [-0.030372, 7.837481, 5.863184], [-0.026942, 7.874693, 8.79019], [1.386779, 1.852032, 1.437657], [1.389254, 1.898289, 4.397388], [1.386249, 1.87041, 7.337416], [1.544909, 9.990517, 1.439394], [1.538493, 9.980096, 4.397388], [1.538733, 9.982185, 7.332216], [1.538364, 9.990508, 10.298424], [4.326513, 1.052188, -0.02512], [4.342769, 1.069597, 2.924856], [4.343791, 1.079008, 5.863184], [4.329261, 1.054615, 8.801655], [-1.415121, 10.807929, 2.90746], [-1.416044, 10.799376, 5.863184], [-1.423777, 10.786438, 8.826562], [-0.002682, 4.878788, 1.449065], [0.003582, 4.860184, 4.397388], [0.001971, 4.873719, 7.336114], [2.916574, 7.017947, 1.447077], [2.924165, 7.0182, 4.397388], [2.922425, 7.017884, 7.33409], [2.936251, 7.112474, 10.255973], [0.175093, 1.837928, 11.773656], [0.17774, 1.760923, 14.778438], [0.178261, 1.809515, 17.798741], [2.673532, 1.89794, 11.77967], [2.657158, 1.869027, 14.778438], [2.667088, 1.884125, 17.788738], [2.736688, 2.0513, -0.022044], [0.099229, 5.997492, 11.750331], [0.135324, 6.05225, 14.778438], [0.097213, 6.003105, 17.821382], [2.877888, 6.152357, 11.805178], [2.897963, 6.174111, 14.778438], [2.874736, 6.149838, 17.761943], [2.846674, 5.942574, -0.051012], [0.136382, 9.835589, 11.757599], [0.14248, 9.848016, 14.778438], [0.135229, 9.835596, 17.809942], [2.742072, 9.969679, 11.783742], [2.740309, 9.961091, 14.778438], [2.736288, 9.978712, 17.78798], [2.746555, 9.98221, -0.034941], [1.412864, 11.834966, 10.268959], [1.403908, 11.821814, 13.269761], [1.402491, 11.819822, 16.284394], [1.40282, 11.838304, 19.304298], [1.46848, 3.756983, 13.2563], [1.449574, 3.752887, 16.284394], [1.52868, 3.800329, 19.422769], [4.25076, 3.97292, 10.062106], [4.36454, 3.930141, 13.255732], [4.366775, 3.938039, 16.284394], [4.238538, 3.979112, 19.502892], [-1.148681, 7.965991, 13.271884], [-1.149983, 7.970535, 16.284394], [-1.190822, 7.921998, 19.298721], [1.325822, 8.072585, 10.290777], [1.323361, 8.116652, 13.274283], [1.329035, 8.120868, 16.284394], [1.327979, 8.086197, 19.295262], [-1.396977, 11.73355, 13.286587], [-1.397208, 11.716723, 16.284394], [-1.379114, 11.761696, 19.272844], [2.987406, 4.058648, 11.714471], [2.956943, 4.051447, 14.778438], [2.97823, 4.048507, 17.839789], [-0.018819, 7.902675, 11.760363], [-0.007329, 7.940137, 14.778438], [-0.022221, 7.910689, 17.807579], [-0.035086, 7.887477, -0.012502], [1.346641, 1.807499, 10.288681], [1.313214, 1.753294, 13.279599], [1.304517, 1.725999, 16.284394], [1.345466, 1.787082, 19.291442], [1.545844, 10.002297, 13.277206], [1.546488, 10.00626, 16.284394], [1.546394, 9.99801, 19.286917], [4.313165, 0.990906, 11.773911], [4.294578, 0.975095, 14.778438], [4.308605, 0.977659, 17.791022], [-1.42718, 10.776348, 11.797955], [-1.430703, 10.770304, 14.778438], [-1.428618, 10.776132, 17.789664], [-1.423431, 10.789028, -0.048731], [0.037525, 4.920266, 10.243897], [0.070088, 4.977152, 13.279284], [0.063446, 4.992491, 16.284394], [0.032341, 4.922271, 19.333272], [2.956713, 7.21845, 13.280758], [2.958625, 7.216202, 16.284394], [2.931964, 7.105813, 19.316759]]}}, "run_times": ["r²SCAN relaxation of a strained layer in the DFT code, 2 runs (20 atoms): 22 to 58 s each on 16 vCPUs (AMD EPYC, Intel Xeon).", "r²SCAN bands and permittivity of a strained layer in the DFT code, 2 runs (20 atoms): 62 to 128 s each on 16 vCPUs (AMD EPYC, Intel Xeon).", "r²SCAN, HSE06, dielectric-dependent hybrid and spin–orbit levels of a strained layer in the DFT code, 2 runs (20 atoms): 66 to 120 s each on 16 vCPUs (AMD EPYC).", "r²SCAN relaxation of the superlattice (140 atoms): 207 s on 16 vCPUs (AMD EPYC)."]}